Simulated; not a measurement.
{"formula": "Na5UO5", "space_group": "C2/m", "property": "magnetic ground state among collinear orders", "method": {"name": "r²SCAN+U (U = 1 eV on uranium)", "program": "dft", "known_error": "On oxides and halides of Ce and uranium we have tested it on only two measured magnets, which are too few to give its error."}, "notes": ["The moments are spins alone, and a site's is that within a sphere whose radius is about 0.4 of its atom's shortest bond.", "A label such as O2 counts that element's sites, in the structure's order.", "The values with spin–orbit coupling rest on a further run, with no atom moved and the spins started along c. All the others leave it out. A small change in an actinide's spin doesn't show that the coupling matters little.", "The moments on uranium are the spins alone, without the orbital moment, which opposes the spin and is usually as large or larger. The real moments on uranium, and their order, may be quite different, or they may vanish.", "In our tests on UO₂, CeO₂ and CeF₃, the gap in r²SCAN+U was about 1 to 3 eV too narrow (against the measured gaps in Chen and Kaltsoyannis, J. Phys. Chem. C 126, 11426, 2022; Lukens et al., Chemical Science, 2023; and Itoh et al., Journal of Luminescence, 2009).", "With spin–orbit coupling a gap in r²SCAN+U is usually too narrow, so it needn't be nearer the real one than the gap without."], "caution": "Some of these results are doubtful; see the notes after them.", "values": {"magnetic_order": "antiferromagnetic", "kind_of_order_is_decided_in_this_method": true, "net_moment_μB_per_formula_unit": 0.0, "site_moments_μB": {"U": [0.9, -0.9], "O2": [0.03, -0.03], "O3": [0.03, -0.03]}, "with_spin_orbit": {"sizes_of_spin_moments_μB": {"U": 0.84}}, "without_it_on_the_same_k_points": {"sizes_of_spin_moments_μB": {"U": 0.9}}, "list_of_orders": [{"order": "the ground state's order (spins opposed in all of the U–U pairs at 4.58 Å, half at 5.95 Å and all at 6.58 Å)", "energy_meV_per_magnetic_atom": -2.4}, {"order": "spins opposed in all of the U–U pairs at 4.58 Å, half at 5.95 Å and none at 6.58 Å", "energy_meV_per_magnetic_atom": -2.2}, {"order": "spins opposed in none of the U–U pairs at 4.58 Å, none at 5.95 Å and all at 6.58 Å", "energy_meV_per_magnetic_atom": -0.2}, {"order": "spins opposed in none of the U–U pairs at 4.58 Å, all at 5.95 Å and all at 6.58 Å", "energy_meV_per_magnetic_atom": -0.1}, {"order": "parallel spins", "energy_meV_per_magnetic_atom": 0}]}, "structure": {"cell": {"a": 10.987, "b": 4.58, "c": 6.575, "beta": 108.68}, "sites": [["Na", "2a", 0, 0, 0], ["Na", "4i", 0.298, 0, 0.167], ["Na", "4i", 0.3189, 0, 0.6436], ["U", "2c", 0, 0, 0.5], ["O", "2d", 0, 0.5, 0.5], ["O", "4i", 0.1386, 0, 0.3371], ["O", "4i", 0.1499, 0, 0.8045]], "relaxed_in": "r²SCAN+U (U = 1 eV on uranium)", "starting_structure": "a calculated one from the Alexandria database"}, "ground_state": {"method": "r²SCAN+U", "program": "dft", "energy_above_hull_meV_per_atom": 0}, "notes_on_the_results": {"notes": ["By their coarse meshes of k-points, the list's energies can be several meV off.", "Spins are opposed in all of the U–U pairs at 4.58 Å and in half at 5.95 Å. The spins form alternating (1 1 −1) layers, 3.7 Å apart. The pairs that O bridges at over 140° are U–O–U at 4.58 Å (180°), all opposed.", "This is the lowest state found from seven collinear starts. The list's distances and energies, per U, are from rougher runs with fewer k-points, on the structure relaxed from parallel spins. With the full k-points, and relaxed only where that promised a gain, this state lies 2.3 meV per U below parallel spins. Relaxing this order promised next to no gain, so its structure is the one to which the parallel start relaxed. The list leaves out further states, from 0.0 up.", "The electrons with a U may settle in several states, and this is the lowest that a search found in this cell."]}}